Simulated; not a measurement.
{"formula": "Bi3AuO6", "space_group": "Cmc2_1", "property": "Mössbauer parameters", "of": {"nucleus": "197Au"}, "method": {"name": "r²SCAN", "program": "dft", "known_error": "Those of linear gold(I) were 11 to 38% too small, and those of square-planar gold(III) up to 1.9 mm/s off, most of all where the measured one is near zero."}, "notes": ["Spin–orbit coupling is left out, which can move the gradients at and beside Bi and Au. In our tests it moved some heavy elements' by next to nothing, and Bi's in Bi₂Se₃ by over half.", "The remaining notes are on the crystal's structure and ground state.", "In our tests on compounds of Rh, Ir, Pd, Pt or Au with oxygen or a halogen, the gap in r²SCAN was typically 30 to 50% narrower than HSE06's, which may itself be too wide."], "structure": {"cell": {"a": 8.68, "b": 13.442, "c": 5.573}, "sites": [["Bi", "4a", 0, 0.0918, 0], ["Bi", "8b", 0.2322, 0.3791, 0.049], ["Au", "4a", 0, 0.3051, 0.4354], ["O", "4a", 0, 0.1695, 0.5883], ["O", "4a", 0, 0.4269, 0.2337], ["O", "8b", 0.1529, 0.0049, 0.7595], ["O", "8b", 0.2309, 0.3059, 0.4092]], "relaxed_in": "r²SCAN", "starting_structure": "a calculated one from the Alexandria database"}, "values": {"sites": {"Au": {"isomer_shift_mm_per_s": null, "quadrupole_splitting_mm_per_s": 2.06, "Vzz_1e21_V_per_m2": 19.2, "asymmetry": 0.28, "Vzz_axis": "at 80° to its shortest bond (to O)"}}}, "ground_state": {"method": "r²SCAN", "program": "dft", "energy_above_hull_meV_per_atom": 54, "magnetic_order": "none"}, "notes_on_the_results": {"notes": ["The parameters are for atoms at rest. Velocities are for the γ ray of 77.3 keV. The splitting has the sign of eQVzz, for the ground level's tabulated quadrupole moment Q of +547 mb (Stone, IAEA, INDC(NDS)-0833, 2021).", "At Au the isomer shift comes out as +1.80 mm/s.", "By Löwdin's projections in the DFT code, Au's d orbitals hold 9.02 electrons, and dxy + dx²−y² − (dxz + dyz)/2 − dz² is −0.64, with z along the axis of Vzz. These counts move charge from anions to cations, so they compare only between sites with like neighbours, and to about 0.03 electron. A positive imbalance makes Vzz more positive, but uneven p orbitals, which aren't counted, often outweigh it.", "The isomer shift is against a source in Pt, from the density at the nucleus by a straight line that is fitted to the measured shifts of 12 sites. It misses those by nearly a fifth of their range, so the shift isn't given as a value."]}, "run_times": {"this_property": ["r²SCAN single point with electric field gradients (20 atoms, 120 k-points): 88 s on 4 vCPUs (Intel Xeon).", "r²SCAN single point (20 atoms, 120 k-points): 41 s on 4 vCPUs (AMD EPYC).", "Together these used 8.6 vCPU-minutes."]}}